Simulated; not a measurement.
{"formula": "C15H11NO2S6", "space_group": "P-1", "property": "electric field gradients and quadrupole couplings", "method": {"name": "r²SCAN+rVV10", "program": "dft", "known_error": "In our tests on 74 crystals, 83 quadrupole couplings of various elements lay typically 10% from the measured ones, and within 25% four times in five, though small ones can be far off."}, "notes": ["The gradients are for atoms at rest. Vzz is the tensor's principal value of largest size. A coupling is the size of eQVzz/h, for the isotope's tabulated quadrupole moment Q (Stone, IAEA, INDC(NDS)-0833, 2021). A site's number counts its element's sites in the structure's order.", "Our tests had no ²H, and no ¹⁴N in a molecule. Where water or a CH₃, NH₃ or NH₄ group turns, a measured coupling is an average, and can be far smaller."], "caution": "Some of these results are doubtful; see the notes after them.", "structure": {"cell": {"a": 8.15, "b": 10.377, "c": 11.445, "alpha": 63.5, "beta": 87.96, "gamma": 72.67}, "sites": [["C", "2i", 0.0093, 0.1732, 0.0608], ["C", "2i", 0.1097, 0.3172, 0.1902], ["C", "2i", 0.1203, 0.2051, 0.7897], ["C", "2i", 0.1475, 0.1506, 0.6973], ["C", "2i", 0.19, 0.1658, 0.0194], ["C", "2i", 0.2161, 0.1162, 0.9132], ["C", "2i", 0.2118, 0.3707, 0.0968], ["C", "2i", 0.2323, 0.8871, 0.4929], ["C", "2i", 0.2702, 0.4433, 0.2744], ["C", "2i", 0.2729, 0.6801, 0.4556], ["C", "2i", 0.3025, 0.5256, 0.3302], ["C", "2i", 0.3346, 0.9768, 0.9367], ["C", "2i", 0.3514, 0.9322, 0.8381], ["C", "2i", 0.3599, 0.7404, 0.3537], ["C", "2i", 0.4014, 0.8951, 0.4362], ["H", "2i", -0.0027, 0.0591, 0.1036], ["H", "2i", 0.0265, 0.3153, 0.7646], ["H", "2i", 0.0885, 0.7522, 0.0239], ["H", "2i", 0.0743, 0.2182, 0.6006], ["H", "2i", 0.1234, 0.9658, 0.4169], ["H", "2i", 0.2242, 0.9129, 0.5758], ["H", "2i", 0.2875, 0.0874, 0.1038], ["H", "2i", 0.4116, 0.9024, 0.0311], ["H", "2i", 0.4103, 1.0092, 0.3987], ["H", "2i", 0.4415, 0.8228, 0.8554], ["H", "2i", 0.5114, 0.8137, 0.5101], ["O", "2i", 0.2204, 0.7355, 0.5425], ["O", "2i", 0.4132, 0.8622, 0.3256], ["N", "2i", 0.2602, 0.0165, 0.7196], ["S", "2i", 0.0469, 0.7639, 0.8127], ["S", "2i", 0.1417, 0.3242, 0.3384], ["S", "2i", 0.2284, 0.5151, 0.4788], ["S", "2i", 0.224, 0.3522, 0.953], ["S", "2i", 0.3633, 0.4409, 0.135], ["S", "2i", 0.4289, 0.645, 0.2589]], "relaxed_in": "r²SCAN+rVV10", "starting_structure": "a measured one from the Crystallography Open Database"}, "values": {"sites": {"C1": {"Vzz_1e21_V_per_m2": 2.73, "asymmetry": 0.45}, "C2": {"Vzz_1e21_V_per_m2": 1.7, "asymmetry": 0.24}, "C3": {"Vzz_1e21_V_per_m2": 2.91, "asymmetry": 0.1}, "C4": {"Vzz_1e21_V_per_m2": 3.17, "asymmetry": 0.53}, "C5": {"Vzz_1e21_V_per_m2": 2.19, "asymmetry": 0.65}, "C6": {"Vzz_1e21_V_per_m2": 3.1, "asymmetry": 0.53}, "C7": {"Vzz_1e21_V_per_m2": 1.86, "asymmetry": 0.39}, "C8": {"Vzz_1e21_V_per_m2": 4.78, "asymmetry": 0.3}, "C9": {"Vzz_1e21_V_per_m2": 2.45, "asymmetry": 0.36}, "C10": {"Vzz_1e21_V_per_m2": 2.58, "asymmetry": 0.53}, "C11": {"Vzz_1e21_V_per_m2": 2.27, "asymmetry": 0.12}, "C12": {"Vzz_1e21_V_per_m2": 2.86, "asymmetry": 0.16}, "C13": {"Vzz_1e21_V_per_m2": 3.14, "asymmetry": 0.56}, "C14": {"Vzz_1e21_V_per_m2": 2.64, "asymmetry": 0.58}, "C15": {"Vzz_1e21_V_per_m2": 4.56, "asymmetry": 0.15}, "H1": {"Vzz_1e21_V_per_m2": 2.67, "asymmetry": 0.04, "isotope": "2H", "quadrupole_coupling_size_MHz": 0.185, "highest_NQR_line_MHz": 0.14}, "H2": {"Vzz_1e21_V_per_m2": 2.82, "asymmetry": 0.07, "isotope": "2H", "quadrupole_coupling_size_MHz": 0.195, "highest_NQR_line_MHz": 0.149}, "H3": {"Vzz_1e21_V_per_m2": 2.68, "asymmetry": 0.04, "isotope": "2H", "quadrupole_coupling_size_MHz": 0.185, "highest_NQR_line_MHz": 0.141}, "H4": {"Vzz_1e21_V_per_m2": 2.81, "asymmetry": 0.06, "isotope": "2H", "quadrupole_coupling_size_MHz": 0.194, "highest_NQR_line_MHz": 0.148}, "H5": {"Vzz_1e21_V_per_m2": 2.58, "asymmetry": 0.07, "isotope": "2H", "quadrupole_coupling_size_MHz": 0.178, "highest_NQR_line_MHz": 0.137}, "H6": {"Vzz_1e21_V_per_m2": 2.53, "asymmetry": 0.07, "isotope": "2H", "quadrupole_coupling_size_MHz": 0.175, "highest_NQR_line_MHz": 0.134}, "H7": {"Vzz_1e21_V_per_m2": 2.6, "asymmetry": 0.01, "isotope": "2H", "quadrupole_coupling_size_MHz": 0.179, "highest_NQR_line_MHz": 0.135}, "H8": {"Vzz_1e21_V_per_m2": 2.88, "asymmetry": 0.06, "isotope": "2H", "quadrupole_coupling_size_MHz": 0.199, "highest_NQR_line_MHz": 0.152}, "H9": {"Vzz_1e21_V_per_m2": 2.73, "asymmetry": 0.08, "isotope": "2H", "quadrupole_coupling_size_MHz": 0.188, "highest_NQR_line_MHz": 0.145}, "H10": {"Vzz_1e21_V_per_m2": 2.77, "asymmetry": 0.06, "isotope": "2H", "quadrupole_coupling_size_MHz": 0.191, "highest_NQR_line_MHz": 0.147}, "H11": {"Vzz_1e21_V_per_m2": 2.66, "asymmetry": 0.08, "isotope": "2H", "quadrupole_coupling_size_MHz": 0.183, "highest_NQR_line_MHz": 0.141}, "O1": {"Vzz_1e21_V_per_m2": 17.3, "asymmetry": 0.97, "isotope": "17O", "quadrupole_coupling_size_MHz": 10.7, "highest_NQR_line_MHz": 2.84}, "O2": {"Vzz_1e21_V_per_m2": 17.2, "asymmetry": 0.99, "isotope": "17O", "quadrupole_coupling_size_MHz": 10.7, "highest_NQR_line_MHz": 2.83}, "N": {"Vzz_1e21_V_per_m2": -9.81, "asymmetry": 0.35, "Vzz_axis": "at 58° to its shortest bond (to C)", "isotope": "14N", "quadrupole_coupling_size_MHz": 4.85, "highest_NQR_line_MHz": 4.06}, "S1": {"Vzz_1e21_V_per_m2": -24.1, "asymmetry": 0.78, "isotope": "33S", "quadrupole_coupling_size_MHz": 40.5, "highest_NQR_line_MHz": 22.2}, "S2": {"Vzz_1e21_V_per_m2": -22.5, "asymmetry": 0.82, "isotope": "33S", "quadrupole_coupling_size_MHz": 37.7, "highest_NQR_line_MHz": 20.9}, "S3": {"Vzz_1e21_V_per_m2": -23.3, "asymmetry": 0.75, "isotope": "33S", "quadrupole_coupling_size_MHz": 39.0, "highest_NQR_line_MHz": 21.3}, "S4": {"Vzz_1e21_V_per_m2": -25.9, "asymmetry": 0.67, "isotope": "33S", "quadrupole_coupling_size_MHz": 43.4, "highest_NQR_line_MHz": 23.3}, "S5": {"Vzz_1e21_V_per_m2": -22.3, "asymmetry": 0.83, "isotope": "33S", "quadrupole_coupling_size_MHz": 37.4, "highest_NQR_line_MHz": 20.8}, "S6": {"Vzz_1e21_V_per_m2": -22.9, "asymmetry": 0.77, "isotope": "33S", "quadrupole_coupling_size_MHz": 38.4, "highest_NQR_line_MHz": 21.0}}}, "ground_state": {"method": "r²SCAN+rVV10", "program": "dft", "energy_above_hull_meV_per_atom": 306, "magnetic_order": "none"}, "notes_on_the_results": {"notes": ["By Löwdin's projections, N's p orbital along the axis of Vzz holds 1.62 electrons, and the two across it 1.14 each on average. These counts move charge from anions to cations, so they compare only between sites with like neighbours, and to about 0.03 electron. In our tests such counts followed large changes of a gradient, but not always those of about 10%.", "Where the asymmetry is near 1, Vzz's sign and axis say little.", "The remaining notes are on the crystal's structure and ground state.", "Its volume ends 6% smaller than in the measured structure from which it began. The calculation leaves out thermal and zero-point expansion.", "In our tests on crystals of molecules, so narrow a gap in r²SCAN+rVV10 was typically 25 to 40% narrower than HSE06's, which may itself be too narrow."]}, "run_times": {"this_property": ["r²SCAN+rVV10 single point with electric field gradients (70 atoms, 60 k-points): 22 s on 16 vCPUs (AMD EPYC).", "r²SCAN+rVV10 single point (70 atoms, 60 k-points): 1.8 min on 16 vCPUs (Intel Xeon).", "Together these used 35 vCPU-minutes."]}}